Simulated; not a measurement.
{"formula": "LaCuS2", "space_group": "P2_1/c", "property": "refractive index and optical absorption", "method": {"name": "r²SCAN by independent particles, moved to HSE06's gap, without excitons, local fields, phonons or spin–orbit coupling", "program": "dft", "known_error": "In our tests on 54 crystals with direct gaps over 1.2 eV, it missed the refractive index measured below the gap by 3% on average, while Abbe numbers were about a quarter too high, and absorption near the edge was often only half the measured."}, "notes": ["r²SCAN misplaces the f levels of La, so the transitions from or to them are unreliable.", "The onsets share the error of HSE06's gap. In our tests on 80 compounds of Cu or Ag, HSE06 missed the measured gap by 0.35 eV on average, and was usually too narrow.", "The remaining notes are on the crystal's structure and ground state.", "r²SCAN puts Cu's and Ag's filled d levels too high, so such a compound's gap is typically 0.6 to 1.1 eV too narrow, and can close."], "structure": {"cell": {"a": 6.617, "b": 7.311, "c": 6.929, "beta": 98.06}, "sites": [["La", "4e", 0.1899, 0.0534, 0.3011], ["Cu", "4e", 0.4257, 0.6609, 0.4498], ["S", "4e", 0.0921, 0.726, 0.4984], ["S", "4e", 0.4155, 0.1173, 0.7249]], "relaxed_in": "r²SCAN", "starting_structure": "a measured one from the Crystallography Open Database"}, "values": {"refractive_index_at_long_wavelengths": 2.76, "electronic_permittivity": 7.59, "refractive_index_at_589_nm": 3.07, "refractive_index_at_589_nm_by_polarisation": {"nearly perpendicular to the bc plane": 2.95, "along b": 3.09, "at 3° from c": 3.16}, "birefringence_at_long_wavelengths": 0.099, "birefringence_at_589_nm": 0.204, "abbe_number": null, "onset_of_direct_absorption_at_1_per_μm_eV": 2.27, "onset_above_band_gap_eV": 0.08, "onset_of_direct_absorption_at_10_per_μm_eV": 2.8, "direct_absorption_at_589_nm_per_μm": 0, "efficiency_of_an_ideal_solar_cell_0.5_μm_thick_by_direct_absorption_percent": 16.3}, "ground_state": {"method": "r²SCAN", "program": "dft", "energy_above_hull_meV_per_atom": 0, "magnetic_order": "none"}, "notes_on_the_results": {"notes": ["Every transition is moved up by 0.66 eV, which makes the least direct gap 2.19 eV, as in HSE06. That is also its band gap.", "The transition across r²SCAN's least direct gap, at Γ, is weak: its Kane energy 2|p|²/m is 0.97 eV, as a mean over polarisations. The first transition at that point whose mean Kane energy is 1 eV or more lies 1.75 eV higher.", "Some polarisation reaches 1 per μm at 2.20 eV, and at 2.70 eV all of them do, a spread of 0.50 eV.", "Up to 9 eV, the mean ε₂, smoothed, has peaks of 8.7 at 4.2 eV and 8.7 at 6.8 eV.", "The mean index rises by 0.3203 from 656 to 486 nm, for an Abbe number of 6.5, which doesn't count, since the crystal absorbs at or near those wavelengths.", "Sunlight (AM1.5G) offers 10.8 mA/cm² above the band gap of 2.19 eV, of which a film 500 nm thick on a mirror, with no reflection at its front, absorbs 9.4. With only the radiative loss of a perfect absorber with that gap, a film's efficiency would be 16.3%."]}, "run_times": {"this_property": ["HSE06 single point (16 atoms, 36 k-points): 81 s on 16 vCPUs (AMD EPYC).", "r²SCAN single point with independent-particle optics, 2 runs (16 atoms, 60 k-points): 22 s (1 k-point for the optics, 75 empty bands) and 9.5 min (112 empty bands) on 4 vCPUs (AMD EPYC).", "Together these used 61 vCPU-minutes."]}}